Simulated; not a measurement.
{"formula": "CaY5Bi6", "space_group": "C2/m", "property": "orbital make-up of the electronic states", "method": {"name": "r²SCAN+rVV10, with Löwdin's projections of the states", "program": "our DFT code", "known_error": "In our tests on 61 crystals, our DFT code and VASP agreed within 0.05 eV on a centre and 1 point on a share nine times in ten, but another choice of orbitals often changes a share by 10 to 60% of itself, and typically moves a centre by 0.1 eV, or by 0.3 for an early metal's d and 0.7 for a metal's p."}, "notes": ["Our DFT code projects the states on free atoms' orbitals, made orthogonal by Löwdin's method, and our own script averages over energy, so counts and shares are approximate.", "A shell's centre is the mean energy of the middle 80% of its filled states, over all its element's atoms, and its marks are the means around their 10% and 90% points. Its count includes its share of the bonds, so a formally empty shell has one too.", "Energies are from the Fermi level, and states are counted down to −17 eV. A shell may have gaps between its marks, so its centre is a mean and needn't be a level. Weight in a distant band can pull a mark far out, and the centre too.", "Densities of states are of both spins, and are converged to about 5%, except beside narrow peaks and in dips. Those at the Fermi level are averaged over about 0.1 eV, so beside a steep edge they take in its tail.", "The rest of the states lies in shells that aren't named, such as most elements' outer s, or in no orbital, as between the atoms. Most metals' empty p shells aren't projected on, so their neighbours' counts and shares take in part of that weight.", "The empty d shell of Ca is projected on for the shares, and not for the counts.", "The d shells of Ca and Y are wide enough to take in part of the neighbours' states, so their weight in the filled states and at the Fermi level can be too high.", "These states are calculated without spin–orbit coupling, which would split Bi 6p."], "values": {"filled_shells": {"Y 4d": {"electrons_per_atom": 1.9, "centre_eV": null, "lower_mark_eV": null, "upper_mark_eV": -0.6}, "Bi 6s": {"electrons_per_atom": 1.6, "centre_eV": -10.24, "lower_mark_eV": -10.6, "upper_mark_eV": -9.7}, "Bi 6p": {"electrons_per_atom": 4.0, "centre_eV": -1.67, "lower_mark_eV": -3.0, "upper_mark_eV": -0.6}}, "states_at_the_fermi_level_per_eV_per_atom": 0.2, "mean_states_per_eV_per_atom_in_ranges_from_the_fermi_level": {"−1.5 to 0 eV": 1.0, "−0.3 to 0 eV": 0.33, "0 to 0.3 eV": 0.16, "0 to 1.5 eV": 0.15}, "shares_at_the_fermi_level_percent": {"Bi 6p": 66, "Y 4d": 27, "Ca 3d": 4, "the rest": 2}, "states_at_the_fermi_level_per_eV_per_atom_of_its_element": {"Ca 3d": 0.11, "Y 4d": 0.13, "Bi 6s": 0.002, "Bi 6p": 0.27}}, "structure": {"cell": {"a": 7.738, "b": 13.394, "c": 7.734, "beta": 109.41}, "sites": [["Ca", "2a", 0, 0, 0], ["Y", "2d", 0, 0.5, 0.5], ["Y", "4g", 0, 0.3327, 0], ["Y", "4h", 0, 0.1651, 0.5], ["Bi", "4i", 0.2536, 0, 0.7488], ["Bi", "8j", 0.2471, 0.3314, 0.7478]], "relaxed_in": "r²SCAN+rVV10", "starting_structure": "a calculated one from the Alexandria database"}, "ground_state": {"method": "r²SCAN+rVV10", "program": "our DFT code", "energy_above_hull_meV_per_atom": 14, "magnetic_order": "none"}, "notes_on_the_results": {"notes": ["Part of Y 4d lies far down, among the s bands, which pull its lower mark down to −7.5 eV, and can pull its centre too, which comes out at −1.85 eV, so neither is given as a value.", "Within 1.5 eV of the Fermi level the density of states, per eV and atom and averaged over about 0.1 eV, is highest (1.80) at −1.30 eV. It stays above half of that from −1.73 to −0.73 eV, which reaches beyond those 1.5 eV. Within 1.5 eV of the Fermi level it is lowest (0.078) at +0.50 eV."]}, "run_times": {"this_property": ["Our DFT code, r²SCAN+rVV10 single point with density of states, 2 runs (12 atoms, 180 k-points, 900-point k-mesh for the density of states): 69 to 77 s each on 16 vCPUs (AMD EPYC).", "Of these, the runs added for the analysis of the shells (methods run: r²SCAN+rVV10) used 21 vCPU-minutes.", "Of these, the runs added for the analysis of the Fermi level (methods run: r²SCAN+rVV10) used 18 vCPU-minutes.", "A calculation may also rest on runs that weren't added for it."]}}